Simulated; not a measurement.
{"formula": "CaAl2Ge2O8", "space_group": "P-3", "property": "phonon spectrum", "method": {"name": "harmonic phonons by finite displacements in r²SCAN", "program": "The DFT code for the forces and phonopy 4.13 for the interpolation, with our own scripts for the force constants and sums", "known_error": "In our tests of r²SCAN on insulators without moments, the highest optical frequency at Γ, without any longitudinal shift, was typically 1.3% from the measured one (91 crystals) and the entropy at 298 K 1.2% (62), with nine in ten within about 6 and 4%, but one soft polar mode was 30% too low."}, "notes": ["The force constants are from frozen waves at 4 distinct wavevectors, on a superlattice that is at least 10 Å across.", "The LO–TO splitting is from Born charges and ε∞ found by perturbation theory with r²SCAN.", "The optical frequencies at Γ are without the shift of the longitudinal modes.", "The sums over the modes are given whether or not the crystal survives to each temperature, and leave out anharmonicity and thermal expansion.", "An instability between the calculated wavevectors could be missed, as could a weak one to a uniform strain.", "The Debye temperature is that of a Debye spectrum with the same mean frequency, and can lie far from the usual one, which rests on the sound waves.", "The dispersion's lines are in the reciprocal axes of the conventional cell, and run from Γ up to the wave that doubles the primitive cell. A point with * is interpolated, which is least sure for the lowest branches, and can make a real mode imaginary. At ζ = 0 the longitudinal modes have their shift for that direction.", "The remaining notes are on the crystal's structure and ground state.", "The gap in r²SCAN is typically 20 to 30% too narrow, by our tests."], "values": {"has_imaginary_modes": false, "highest_frequency_cm-1": 1152, "optical_frequencies_at_gamma_cm-1": [98, 98, 133, 133, 174, 191, 191, 198, 198, 230, 284, 295, 295, 303, 330, 330, 389, 389, 402, 402, 415, 445, 561, 618, 618, 626, 626, 700, 765, 765, 766, 766, 805, 827, 1025, 1080], "highest_longitudinal_frequency_at_gamma_cm-1": 1152, "frequencies_at_zone_boundary_cm-1": {"A": [55, 55, 70, 70, 110, 150, 150, 164, 164, 187, 211, 211, 228, 286, 311, 311, 314, 314, 324, 391, 391, 400, 400, 418, 439, 620, 620, 625, 625, 641, 704, 766, 766, 766, 766, 811, 823, 1025, 1152], "L": [64, 107, 124, 136, 141, 147, 147, 172, 187, 196, 201, 221, 229, 269, 270, 296, 297, 308, 330, 360, 379, 406, 406, 428, 455, 590, 619, 627, 631, 645, 682, 760, 761, 807, 814, 839, 841, 1044, 1066], "M": [71, 95, 113, 116, 146, 164, 166, 173, 182, 185, 209, 220, 254, 262, 274, 280, 295, 296, 324, 370, 376, 394, 411, 433, 458, 577, 612, 637, 644, 648, 687, 760, 762, 796, 806, 853, 855, 1039, 1055]}, "dispersion_cm-1": {"(ζ, 0, 0)": {"ζ = 0": [0, 0, 0, 98, 98, 133, 142, 174, 191, 198, 198, 220, 230, 284, 295, 303, 317, 330, 330, 389, 402, 402, 404, 415, 445, 561, 618, 626, 626, 651, 700, 765, 765, 766, 805, 827, 880, 1025, 1080], "ζ = 1/4*": [50, 64, 106, 119, 123, 136, 163, 173, 187, 192, 192, 203, 234, 274, 288, 292, 312, 318, 330, 374, 391, 396, 408, 426, 450, 568, 615, 629, 636, 658, 687, 762, 764, 780, 808, 836, 871, 1030, 1070], "ζ = 1/2": [71, 95, 113, 116, 146, 164, 166, 173, 182, 185, 209, 220, 254, 262, 274, 280, 295, 296, 324, 370, 376, 394, 411, 433, 458, 577, 612, 637, 644, 648, 687, 760, 762, 796, 806, 853, 855, 1039, 1055]}, "(ζ, ζ, 0)": {"ζ = 0": [0, 0, 0, 98, 98, 133, 142, 174, 191, 198, 198, 220, 230, 284, 295, 303, 317, 330, 330, 389, 402, 402, 404, 415, 445, 561, 618, 626, 626, 651, 700, 765, 765, 766, 805, 827, 880, 1025, 1080], "ζ = 1/3*": [97, 98, 98, 140, 140, 161, 175, 179, 179, 191, 207, 226, 226, 257, 257, 279, 309, 309, 319, 367, 367, 392, 420, 444, 444, 590, 590, 639, 639, 650, 704, 759, 766, 803, 803, 850, 850, 1046, 1046], "ζ = 1/2": [71, 95, 113, 116, 146, 164, 166, 173, 182, 185, 209, 220, 254, 262, 274, 280, 295, 296, 324, 370, 376, 394, 411, 433, 458, 577, 612, 637, 644, 648, 687, 760, 762, 796, 806, 853, 855, 1039, 1055]}, "(0, 0, ζ)": {"ζ = 0": [0, 0, 0, 98, 98, 133, 133, 174, 191, 191, 198, 198, 263, 293, 295, 295, 303, 330, 330, 389, 389, 402, 402, 415, 452, 618, 618, 626, 626, 646, 700, 765, 765, 766, 766, 805, 828, 1025, 1152], "ζ = 1/4*": [33, 33, 72, 86, 86, 142, 142, 175, 175, 183, 207, 207, 245, 286, 300, 300, 317, 325, 325, 390, 390, 401, 401, 416, 446, 619, 619, 626, 626, 643, 702, 765, 765, 766, 766, 808, 826, 1025, 1152], "ζ = 1/2": [55, 55, 70, 70, 110, 150, 150, 164, 164, 187, 211, 211, 228, 286, 311, 311, 314, 314, 324, 391, 391, 400, 400, 418, 439, 620, 620, 625, 625, 641, 704, 766, 766, 766, 766, 811, 823, 1025, 1152]}}, "density_of_states": {"bin_width_cm-1": 100, "percent_of_modes": [6, 21, 14, 15, 8, 2, 13, 7, 8, 0, 5, 0]}, "mean_frequency_cm-1": 435, "mean_frequency_by_element_cm-1": {"Ca": 200, "Al": 487, "Ge": 306, "O": 484}, "debye_temperature_of_the_mean_frequency_K": 835, "widest_gap_cm-1": 145, "branch_groups": [{"branches": 19, "range_cm-1": [0, 334], "kinetic_energy_percent": {"O": 56, "Ge": 21, "Ca": 15}}, {"branches": 6, "range_cm-1": [357, 458], "kinetic_energy_percent": {"O": 52, "Al": 31, "Ge": 14}}, {"branches": 6, "range_cm-1": [561, 704], "kinetic_energy_percent": {"O": 59, "Al": 30, "Ge": 11}}, {"branches": 6, "range_cm-1": [758, 880], "kinetic_energy_percent": {"O": 82, "Al": 11}}, {"branches": 2, "range_cm-1": [1025, 1152], "kinetic_energy_percent": {"O": 87}}], "zero_point_energy_meV_per_atom": 80.9, "vibrational_free_energy_meV_per_atom": {"50 K": 81, "100 K": 79, "200 K": 72, "298 K": 57, "600 K": -21, "1000 K": -176}, "vibrational_entropy_J_per_K_mol_atoms": {"50 K": 1.0, "100 K": 4.1, "200 K": 11.1, "298 K": 17.3, "600 K": 31.3, "1000 K": 43.1}, "isochoric_heat_capacity_J_per_K_mol_atoms": {"50 K": 2.4, "100 K": 7.0, "200 K": 13.4, "298 K": 17.3, "600 K": 22.2, "1000 K": 23.9}, "isochoric_specific_heat_at_298_K_J_per_g_K": 0.611, "mean_on_site_force_constant_N_per_m": {"Ca": 108, "Al": 462, "Ge": 628, "O": 299}, "rms_displacement_along_one_axis_at_298_K_Å": {"Ca": 0.086, "Al": 0.075, "Ge": 0.073, "O": 0.099}, "rms_displacement_along_one_axis_at_0_K_Å": {"Ca": 0.049, "Al": 0.044, "Ge": 0.036, "O": 0.06}, "rms_displacement_by_axis_at_298_K_Å": {"Ca": {"c": 0.084, "perpendicular to c": 0.087}, "Al": {"c": 0.079, "perpendicular to c": 0.073}, "Ge": {"c": 0.076, "perpendicular to c": 0.071}, "O": {"c": 0.093, "perpendicular to c": 0.102}}}, "structure": {"cell": {"a": 5.232, "c": 7.496}, "sites": [["Ca", "1a", 0, 0, 0], ["Al", "2d", "1/3", "2/3", 0.2737], ["Ge", "2d", "1/3", "2/3", 0.727], ["O", "2d", "1/3", "2/3", 0.5005], ["O", "6g", 0.0009, 0.3747, 0.8121]], "relaxed_in": "r²SCAN", "starting_structure": "a calculated one, made by putting other elements into a structure from the Materials Project or the Crystallography Open Database and relaxing it with the learned potential PET-OMat"}, "ground_state": {"method": "r²SCAN", "program": "dft", "energy_above_hull_meV_per_atom": 42, "magnetic_order": "none"}, "notes_on_the_results": {"notes": ["The zone's boundary is listed only where a wave doubles the cell. The softest mode there has 39% of its kinetic energy on Ge, 36% on O, 14% on Al and 11% on Ca, and moves the atoms mostly perpendicular to c. O moves furthest."]}, "run_times": {"this_property": ["r²SCAN single point, 15 runs (13 atoms, 72 k-points): 9 to 17 s each on 4 vCPUs (AMD EPYC), summing to 3.6 min.", "r²SCAN single point, 49 runs (26 atoms, 36 k-points): 8 to 14 s each on 16 vCPUs (AMD EPYC), summing to 8.7 min.", "r²SCAN DFPT permittivity and Born charges with their ground state (13 atoms, 48 k-points, further k-points of its own for the field's response): 10 s on 16 vCPUs (AMD EPYC).", "phonopy, phonon spectrum and thermal properties from given force constants (13 atoms): 5 s on 4 vCPUs (AMD EPYC).", "phonopy, phonon density of states from given force constants (13 atoms): 3 s on 4 vCPUs (AMD EPYC).", "phonopy, phonon dispersion from given force constants (13 atoms): 2 s on 4 vCPUs (AMD EPYC).", "Together these used 2.6 vCPU-hours."]}}